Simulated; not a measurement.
{"formula": "LaZn2", "space_group": "Fd-3m", "property": "electric field gradients and quadrupole couplings", "method": {"name": "r²SCAN", "program": "dft", "known_error": "In our tests on 74 crystals, 83 quadrupole couplings of various elements lay typically 10% from the measured ones, and within 25% four times in five, though small ones can be far off."}, "notes": ["The gradients are for atoms at rest. Vzz is the tensor's principal value of largest size. A coupling is the size of eQVzz/h, for the isotope's tabulated quadrupole moment Q (Stone, IAEA, INDC(NDS)-0833, 2021)."], "caution": "The crystal's structure or ground state is in some doubt; see the notes after the results.", "values": {"sites": {"La": {"Vzz_1e21_V_per_m2": 0.0}, "Zn": {"Vzz_1e21_V_per_m2": 2.64, "asymmetry": 0.0, "Vzz_axis": "along ⟨111⟩", "isotope": "67Zn", "quadrupole_coupling_size_MHz": 7.77, "highest_NQR_line_MHz": 2.33}}}, "structure": {"origin_choice": 2, "cell": {"a": 7.941}, "sites": [["La", "8a", 0.125, 0.125, 0.125], ["Zn", "16d", 0.5, 0.5, 0.5]], "relaxed_in": "r²SCAN", "starting_structure": "a calculated one from the Alexandria database"}, "ground_state": {"method": "r²SCAN", "program": "dft", "energy_above_hull_meV_per_atom": 46, "magnetic_order": "none"}, "notes_on_the_results": {"notes": ["Among the atoms of Zn, Vzz lies along 4 different directions.", "The remaining notes are on the crystal's structure and ground state.", "The crystal lies 46 meV per atom above another structure of this formula, one from the Materials Project in space group Imma."]}, "run_times": {"this_property": ["r²SCAN single point with electric field gradients, 2 runs (6 atoms): 15 s (12×12×12 k-mesh) and 27 s (15×15×15 k-mesh) on 4 vCPUs (Intel Xeon)."]}}